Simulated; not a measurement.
{"formula": "LaPd2Si2", "space_group": "I4/mmm", "property": "core-level shift in X-ray photoemission", "of": {"line": "La 3d", "reference": "fcc lanthanum, in space group 225"}, "method": {"name": "r²SCAN without spin–orbit coupling, with a core electron lifted to the Fermi level on one atom in a supercell of 40 atoms, and the valence electrons relaxed (ΔSCF). Our own script subtracts the reference crystal's result", "program": "VASP 6.6.1", "known_error": "We have set no line of La against a measurement, and it may miss by more than other elements' did. In our tests on 43 lines of metals it missed the measured shifts by 0.3 eV on average, and Pd's and Pt's in intermetallics were about 0.6 too high."}, "notes": ["A real line of La is often split, since a hole can change the filling of the f shell or couple to it, and this gives only one energy for it. The shell needn't screen the hole here as it does in the reference, which can itself shift the line by 1 eV or more. In our tests, a second code's shift was 0.7 eV lower than VASP's for La in LaN, and 1.2 for Ce in CeO₂.", "A positive shift is a higher binding energy than the reference's. The initial-state part is from the level's depth in the ground state, and the screening part is positive where the hole is screened less well than in the reference. Satellites, vibrations and surfaces are left out.", "The level's depth is from the crystal's own cell, and the screening part from two runs of the supercell with the same settings, with the hole and without. There the hole's atom is a species of its own, and the others may have softer PAW files.", "The reference was calculated at its structure as relaxed in r²SCAN."], "structure": {"cell": {"a": 4.293, "c": 9.927}, "sites": [["La", "2a", 0, 0, 0], ["Pd", "4d", 0, 0.5, 0.25], ["Si", "4e", 0, 0, 0.3786]], "relaxed_in": "r²SCAN", "starting_structure": "a calculated one from the Materials Project"}, "values": {"binding_energy_shift_eV": 0.29, "initial_state_part_eV": -0.61, "screening_part_eV": 0.9, "counted_from": "the Fermi level", "reference_counted_from": "the Fermi level"}, "ground_state": {"method": "r²SCAN", "program": "our DFT code", "energy_above_hull_meV_per_atom": 0, "magnetic_order": "none"}, "notes_on_the_results": {"notes": ["Only the shift is given, since we have no measured line of the reference to set a scale."]}, "run_times": {"this_property": ["VASP, r²SCAN ground state with its core levels, 2 runs: 25 s (1 atom, 18×18×18 k-mesh) and 33 s (5 atoms, 972 k-points) on 16 vCPUs (AMD EPYC).", "VASP, r²SCAN ΔSCF core-level binding energy from a ground state and a core-hole run, 2 runs: 32 min (27 atoms, 3×3×3 k-mesh) and 69 min (40 atoms, 32 k-points) on 16 vCPUs.", "Together these used 27 vCPU-hours.", "Its runs, timed or not, include those on its reference."]}}